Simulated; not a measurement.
{"formula": "K2ZnCl2F2", "space_group": "I4/mmm", "property": "spin–orbit splittings at the band edges", "method": {"name": "r²SCAN with spin–orbit coupling", "program": "dft", "known_error": "In our tests on 11 semiconductors with no atom heavier than tellurium, r²SCAN's split-off energies were typically 5% under the measured ones (in Carrier and Wei, arXiv:cond-mat/0403409), while its gaps are usually too narrow, and its spin splittings have had only one test against measurement (Sakano et al., arXiv:1205.3005)."}, "notes": ["The bands, and so the gap, were made self-consistent with spin–orbit coupling, with no atom moved.", "The crystal has an inversion, which with time reversal keeps every level twofold, so no band's spins are split.", "Coordinates of k are in the reciprocal axes of the conventional cell.", "The remaining notes are on the crystal's structure and ground state.", "The gap of a halide in r²SCAN is typically 25 to 35% too narrow, by our tests."], "structure": {"cell": {"a": 4.282, "c": 14.925}, "sites": [["K", "4e", 0, 0, 0.3763], ["Zn", "2a", 0, 0, 0], ["Cl", "4e", 0, 0, 0.1585], ["F", "4c", 0, 0.5, 0]], "relaxed_in": "r²SCAN", "starting_structure": "a calculated one, made by putting other elements into a structure from the Materials Project or the Crystallography Open Database and relaxing it with the learned potential PET-OMat"}, "values": {"r²SCAN_gap_without_the_coupling_eV": 4.96, "r²SCAN_gap_with_the_coupling_eV": 4.95, "valence_top_at": "zone-boundary point k = (0.5, 0.5, 0)", "conduction_bottom_at": "Γ", "valence_spin_splitting_meV": 0, "valence_spin_splitting_coefficient_α_eV_Å": 0, "conduction_spin_splitting_meV": 0, "conduction_spin_splitting_coefficient_α_eV_Å": 0}, "ground_state": {"method": "r²SCAN", "program": "dft", "energy_above_hull_meV_per_atom": 16, "magnetic_order": "none"}, "notes_on_the_results": {"notes": ["Without the coupling, neither edge is a threefold level that lies clear of the other bands, so no split-off energy is given."]}, "run_times": {"this_property": ["r²SCAN+SOC single point with band energies (7 atoms, 64 k-points, with a search for the band edges over many further k-points): 10 s on 16 vCPUs (Intel Xeon)."]}}